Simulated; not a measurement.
{"reaction": "TeCl(NEtMe) → TeCl + NEtMe", "what": "Loss of NEtMe from chloro(ethylmethylamido)tellurium as a radical, in the gas", "ligands": {"NEtMe": "ethylmethylamido"}, "about": "Each species is calculated as one uncharged molecule in vacuum, in its lowest form found, whatever its form in a real solid, liquid or vapour. Molecules are chosen to fill series, and some have never been made.", "series": ["Loss of NEtMe from MCl(NEtMe) as a radical, in the gas", "Loss of X from TeClX as a radical, in the gas", "Loss of NEtMe from Te(NEtMe)Z as a radical, in the gas"], "method": {"program": "The DFT code, in Gaussian basis sets, with all electrons and scalar relativity (X2C).", "structures": "Shapes, conformers and spins were searched with the learned potential OrbMol-v2. The lowest few of each spin were then relaxed in PBE0-D3(BJ), which also gave the harmonic vibrations. That used x2c-TZVPPall on C and H, and the energies' basis on other atoms.", "energies": "Single points on those structures, each with a search for lower electronic states, in x2c-TZVPPall (quadruple zeta from K on) with added diffuse functions, and with no counterpoise correction. Open shells are unrestricted, and so is a singlet where that lowers it. Each species has the spin that is lowest in ωB97M-V, which is the main method. ωB97M(2) is a double hybrid.", "CCSD(T)": "On restricted Hartree–Fock orbitals, in x2c-TZVPPall, plus MP2's change on going to x2c-QZVPPall with added diffuse functions. Hf to Hg instead have cc-pwCVTZ-PP and cc-pwCVQZ-PP, with core potentials. The valence is correlated, with any shells just under it, and the rest is frozen. It isn't extrapolated to a complete basis.", "thermal_terms": "An ideal gas at 1 bar, of rigid rotors with PBE0-D3(BJ)'s unscaled harmonic vibrations. The entropy of modes under about 100 cm⁻¹ is damped by Grimme's formula. Only one conformer counts, so entropies and free energies of floppy molecules are rough. All the methods share these terms, and the spin–orbit shift.", "charges_and_bond_orders": "Intrinsic charges and spin populations come from the DFT code's own form of intrinsic atomic orbitals, and bond orders are Wiberg–Mayer indices in similar orbitals.", "spin_orbit_coupling": "Its shift is that of self-consistent two-component PBE0, in a triple-zeta basis with spin–orbit core potentials on heavy atoms. A light degenerate radical has its first-order lowering instead, and a free F, Cl or Br atom has its hydride's shift plus that lowering (an atom's from the DFT code's built-in PBE atom)."}, "check_against_measurements": "This reaction counts as unchecked, as the check had too few cases like it. On 36 measured main-group bond enthalpies (nearly all to H, halogens or alkyls, and none of them to Ga or In), ωB97M-V is off by a mean of 10 kJ/mol (3.1%), and passes the marks that were set beforehand.", "check_of_the_search": "Of 139 random reactions that were searched again, with 2.5 times the effort and other random starts, 0 of 263 species and 2 of 32 saddles came out over 4 kJ/mol lower. The largest fall in a barrier was 41 kJ/mol (13%). The reaction enthalpies moved by a mean of 0.1 kJ/mol (0.04%). That leaves out 1 whose repeat hadn't ended.", "doubts": ["TeCl has a degenerate ground state, whose spin–orbit lowering (about 22 kJ/mol to first order) is treated only roughly, and may be missed in part or wholly. Every method shares that error."], "products_less_reactants": {"enthalpy_at_298_K_kJ_per_mol": {"ωB97M-V": 186.8, "PBE0-D3(BJ)": 186.7, "r²SCAN-D4": 175.4, "ωB97M(2)": 202.9, "CCSD(T)": 199.7}, "agreement": "The 5 values agree on its sign. They span 27 kJ/mol, or 15% of ωB97M-V's.", "its_parts_kJ_per_mol": {"ωB97M-V electronic energy": 223.9, "spin–orbit shift": -25.8, "PBE0-D3(BJ) zero-point energy": -13.5, "heating to 298 K": 2.2}, "PBE0-D3(BJ)_entropy_at_298_K_J_per_mol_K": 170, "ωB97M-V_Gibbs_energy_at_1_bar_kJ_per_mol": {"298 K": 136, "500 K": 101, "700 K": 67}, "D3(BJ)_dispersion's_part_of_PBE0's_value_kJ_per_mol": 16.3}, "the_broken_bond_in_PBE0-D3(BJ)": {"ligand": "NEtMe", "distances_Å": {"Te–N": 1.961}, "bond_order": 1.03, "relaxed_force_constant_N_per_m": 326, "ligand's_intrinsic_charge_e": -0.19, "ligand's_Bader_charge_e": -0.36, "electronic_energy_to_part_the_unrelaxed_fragments_kJ_per_mol": 238, "their_relaxation_afterwards_kJ_per_mol": {"the rest": -4, "the ligand": -11}}, "ceilings_on_the_rate": {"method": "A rough ceiling, as no path was searched: the equilibrium constant, times the rate at which the two products would rejoin if every collision of hard spheres 5 Å across did so, and at most kT/h. A barrier to rejoining, a change of spin or the need to line up makes the real rate lower, perhaps by powers of ten. It's the forward rate alone, in the high-pressure limit, so a small molecule at a reactor's pressure can be far slower, and a surface far faster. The rates aren't checked against measurements, and an error of 10 kJ/mol changes one 8-fold at 300 °C. The methods share their entropies, whose error can be tenfold too, and isn't in the spread.", "200 °C": {"log10_of_the_rate_per_s": {"ωB97M-V": -1.9, "PBE0-D3(BJ)": -1.9, "r²SCAN-D4": -0.6, "ωB97M(2)": -3.7, "CCSD(T)": -3.3}, "spread_across_methods_in_powers_of_ten": 3.0, "in_ωB97M-V": {"set_by": "the products' parting", "ΔH_kJ_per_mol": 186, "log10_of_the_prefactor_of_exp(−ΔH/RT)_per_s": 18.6}}, "300 °C": {"log10_of_the_rate_per_s": {"ωB97M-V": 1.7, "PBE0-D3(BJ)": 1.7, "r²SCAN-D4": 2.7, "ωB97M(2)": 0.2, "CCSD(T)": 0.5}, "spread_across_methods_in_powers_of_ten": 2.5, "in_ωB97M-V": {"set_by": "the products' parting", "ΔH_kJ_per_mol": 185, "log10_of_the_prefactor_of_exp(−ΔH/RT)_per_s": 18.5}}, "400 °C": {"log10_of_the_rate_per_s": {"ωB97M-V": 4.2, "PBE0-D3(BJ)": 4.2, "r²SCAN-D4": 5.0, "ωB97M(2)": 2.9, "CCSD(T)": 3.2}, "spread_across_methods_in_powers_of_ten": 2.1, "in_ωB97M-V": {"set_by": "the products' parting", "ΔH_kJ_per_mol": 184, "log10_of_the_prefactor_of_exp(−ΔH/RT)_per_s": 18.5}}}, "species": [{"species": "TeCl(NEtMe)", "name": "chloro(ethylmethylamido)tellurium", "formula": "C3H8ClNTe", "spin": "singlet", "starts_relaxed": {"by the learned potential": 32, "by DFT, until clearly higher": 3}, "in_PBE0-D3(BJ)": {"bonds_to_the_centre": [{"ligand": "Cl", "count": 1, "distances_Å": {"Te–Cl": 2.388}, "bond_order": 0.75, "relaxed_force_constant_N_per_m": 178, "ligand's_intrinsic_charge_e": -0.4}, {"ligand": "NEtMe", "count": 1, "distances_Å": {"Te–N": 1.961}, "bond_order": 1.03, "relaxed_force_constant_N_per_m": 326, "ligand's_intrinsic_charge_e": -0.19}], "angles_degrees": {"Cl–Te–N": [103]}, "centre's_charge_e": {"intrinsic": 0.58, "Bader": 0.89}, "dipole_moment_D": 2.91, "highest_filled_level_eV": -6.2, "orbital_gap_eV": 4.31, "zero_point_energy_kJ_per_mol": 293.5, "entropy_at_298_K_J_per_mol_K": 397, "strongest_harmonic_infrared_bands_[cm⁻¹,km/mol]": [[330, 60], [1029, 53], [1220, 24], [3021, 100], [3131, 24]], "atoms_Å": "Te 0.000 0.000 0.000; Cl -0.924 1.366 -1.727; C 2.825 0.637 -2.350; C 2.754 -0.210 -1.091; N 1.492 -0.909 -0.891; C 1.215 -1.959 -1.851; H 2.059 1.413 -2.337; H 2.687 0.037 -3.251; H 3.802 1.119 -2.420; H 3.543 -0.972 -1.109; H 2.932 0.415 -0.214; H 0.993 -1.573 -2.852; H 0.362 -2.549 -1.519; H 2.088 -2.615 -1.924"}}, {"species": "TeCl", "name": "tellurium monochloride", "formula": "ClTe", "spin": "doublet", "⟨S²⟩_in_ωB97M-V": 0.753, "starts_relaxed": {"by the learned potential": 8, "by DFT, until clearly higher": 1}, "in_PBE0-D3(BJ)": {"bonds_to_the_centre": [{"ligand": "Cl", "count": 1, "distances_Å": {"Te–Cl": 2.31}, "bond_order": 1.04, "relaxed_force_constant_N_per_m": 254, "ligand's_intrinsic_charge_e": -0.27}], "centre's_charge_e": {"intrinsic": 0.27, "Bader": 0.44}, "centre's_intrinsic_spin_population": 0.92, "dipole_moment_D": 1.35, "highest_filled_level_eV": -6.43, "orbital_gap_eV": 2.1, "zero_point_energy_kJ_per_mol": 2.4, "entropy_at_298_K_J_per_mol_K": 253, "strongest_harmonic_infrared_bands_[cm⁻¹,km/mol]": [[394, 27]], "atoms_Å": "Te 0.000 0.000 0.000; Cl -0.025 -2.109 0.943"}}, {"species": "NEtMe", "name": "ethylmethylaminyl radical", "formula": "C3H8N", "smiles": "CC[N]C", "spin": "doublet", "⟨S²⟩_in_ωB97M-V": 0.754}], "run_times": ["search over shapes, conformers and spins, with the learned potential OrbMol-v2, 3 runs (2 to 14 atoms): 8 to 47 s each on 4 vCPUs (AMD EPYC, Intel Xeon).", "PBE0-D3(BJ) relaxations and vibrations, in the DFT code (14 atoms): 164 s on 8 vCPUs (AMD EPYC).", "single points in four functionals, with PBE0's charges and bond orders, in the DFT code (14 atoms): 143 s on 8 vCPUs (AMD EPYC).", "PBE0-D3(BJ) relaxations and vibrations, in the DFT code, 2 runs (2 to 12 atoms): 32 to 47 s each on 4 vCPUs (AMD EPYC).", "single points in four functionals, with PBE0's charges and bond orders, in the DFT code, 2 runs (2 to 12 atoms): 40 to 47 s each on 4 vCPUs (AMD EPYC).", "PBE0 single points without and with spin–orbit coupling, in the DFT code, 3 runs (2 to 14 atoms): 13 to 33 s each on 4 vCPUs (AMD EPYC).", "CCSD(T) in a triple-zeta basis, and MP2 in a quadruple-zeta one, in the DFT code (14 atoms): 106 s on 16 vCPUs (AMD EPYC).", "CCSD(T) in a triple-zeta basis, and MP2 in a quadruple-zeta one, in the DFT code (2 atoms): 16 s on 4 vCPUs (AMD EPYC).", "CCSD(T) in a triple-zeta basis, and MP2 in a quadruple-zeta one, in the DFT code (12 atoms): 94 s on 8 vCPUs (AMD EPYC).", "PBE0-D3(BJ) single points of the two unrelaxed fragments, in the DFT code (2 atoms): 11 s on 4 vCPUs (AMD EPYC)."]}